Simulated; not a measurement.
{"material": "amorphous Hf₀.₆Y₀.₄O₁.₈ on InP", "family": "amorphous insulators on silicon, germanium and other cubic channels", "design": {"channel": "InP", "host": "Hf", "guest": "Y", "share": 0.4, "nitrogen": 0}, "what": "one cell of amorphous Hf₀.₆Y₀.₄O₁.₈", "formula": "Hf21Y14O63", "method": "Quenched from the melt with the learned potential PET-MAD, which also gave the vibrations, and relaxed with its cell in r²SCAN (our DFT code). The gap with vibrations is from one snapshot, so its difference from the gap at rest is noisy. A gap is at Γ. It passes over one filled level for every 20 anions, and up to as many empty ones that are spread over fewer than ten atoms. The optical permittivity is from r²SCAN in VASP.", "check_against_measurements": {"summary": "This method failed its check, against internal photoemission from one group on 12 channels and photoemission from seven groups on silicon. Between channels, a change in the insulator's conduction edge over the channel's valence edge was 0.68 eV off (root mean square), where 0.5 was allowed and predicting no change gives 0.70. A change of insulator was 0.69 eV off for electrons, against 0.64, and 0.87 for holes, against 0.92. Without silica, both were about twice as far off as predicting no change. Against internal photoemission, the conduction edges of insulators other than silica lay 0.5 eV too low on silicon, on average, and 0.5 eV too high on germanium. Barriers for holes were 0.7 eV too high on average, and Al₂O₃'s and HfO₂'s on silicon 0.9 to 2.3 eV too high. Nine of the alloy channels weren't compared, SiGe among them. The channel's gap, which the barrier for electrons subtracts, is unchecked, as are the density, the permittivity and the bonds.", "properties": {}}, "caveats": ["By our own rule, a cell is partly crystallised if its cations' strongest Bragg peak is over half a perfect crystal's. Glassy ones have 0.15 to 0.4 of it, and some lie between.", "The hybrid's gaps of these glasses can miss those of real films by about 2 eV either way. Silica's is 9.9 eV against a measured 8.9 (Afanas'ev and Stesmans, 2000)."], "quench_ps": 13.8, "partly_crystallised": false, "density_g_cm3": 7.537, "optical_permittivity_zz": 3.978, "gap_ev": {"r2scan": 4.661, "hse06": 5.675, "dielectric_dependent_pbe0": 6.43, "dielectric_dependent_pbe0_with_vibrations": 6.273}, "cations": {"Hf": {"anions_around": 6.333, "median_bond_angstrom": 2.103}, "Y": {"anions_around": 7.071, "median_bond_angstrom": 2.303}}, "largest_force_left_ev_angstrom": 0.025, "structure_from_learned_potential": {"lattice_angstrom": [[11.003, 0.0, 0.0], [0.0, 11.003, 0.0], [0.0, 0.0, 11.003]], "sites_fractional": [["O", 0.5706, 0.1778, 0.6187], ["Y", 0.1325, 0.219, 0.4457], ["O", 0.1798, 0.8427, 0.9341], ["O", 0.5582, 0.4043, 0.522], ["Hf", 0.3294, 0.7415, 0.8586], ["Y", 0.0699, 0.745, 0.6004], ["O", 0.2017, 0.4337, 0.3933], ["Y", 0.4268, 0.241, 0.8392], ["O", 0.5966, 0.1413, 0.8787], ["O", 0.2563, 0.8071, 0.6956], ["Hf", 0.6647, 0.0347, 0.2685], ["O", 0.7654, 0.5625, 0.9134], ["O", 0.8136, 0.0508, 0.8546], ["O", 0.3316, 0.5053, 0.6284], ["O", 0.48, 0.6274, 0.4655], ["Hf", 0.8938, 0.733, 0.3179], ["Hf", 0.9493, 0.0064, 0.1709], ["Hf", 0.6736, 0.0659, 0.7271], ["O", 0.442, 0.3682, 0.0385], ["Hf", 0.3629, 0.4199, 0.4601], ["O", 0.769, 0.0188, 0.1063], ["O", 0.8102, 0.6755, 0.1747], ["Y", 0.1814, 0.0297, 0.6823], ["Hf", 0.8885, 0.4396, 0.9608], ["O", 0.2177, 0.5943, 0.8697], ["O", 0.122, 0.3234, 0.6283], ["O", 0.9861, 0.6273, 0.9926], ["O", 0.0449, 0.0452, 0.3296], ["O", 0.7986, 0.1664, 0.3433], ["Y", 0.943, 0.2445, 0.7109], ["O", 0.2501, 0.0339, 0.4871], ["O", 0.6375, 0.9004, 0.6757], ["Hf", 0.2919, 0.4757, 0.0122], ["O", 0.4645, 0.6912, 0.7264], ["O", 0.9215, 0.1854, 0.1035], ["O", 0.5346, 0.4234, 0.8113], ["O", 0.3318, 0.0517, 0.2119], ["O", 0.2061, 0.3499, 0.1307], ["O", 0.7986, 0.1314, 0.6139], ["Y", 0.2103, 0.9188, 0.3233], ["Hf", 0.6915, 0.2467, 0.4895], ["Hf", 0.3636, 0.7452, 0.5574], ["Hf", 0.599, 0.5264, 0.3448], ["O", 0.7391, 0.3581, 0.0761], ["O", 0.1125, 0.0342, 0.0794], ["O", 0.4162, 0.6188, 0.9873], ["Y", 0.4961, 0.7687, 0.1197], ["O", 0.6897, 0.6041, 0.6499], ["Hf", 0.8272, 0.722, 0.0057], ["Y", 0.1225, 0.2221, 0.9925], ["O", 0.9067, 0.7965, 0.4994], ["O", 0.6884, 0.0004, 0.4576], ["O", 0.7271, 0.3939, 0.3485], ["O", 0.0239, 0.565, 0.6567], ["O", 0.4521, 0.4141, 0.3032], ["O", 0.8212, 0.2887, 0.874], ["O", 0.0274, 0.9018, 0.7032], ["Y", 0.5917, 0.4973, 0.0059], ["Hf", 0.85, 0.3115, 0.2316], ["O", 0.8453, 0.8024, 0.8328], ["O", 0.0318, 0.1143, 0.5749], ["O", 0.2609, 0.3602, 0.868], ["Hf", 0.4278, 0.09, 0.5198], ["O", 0.3647, 0.1065, 0.6958], ["O", 0.1882, 0.5834, 0.1364], ["O", 0.9831, 0.5776, 0.3653], ["O", 0.9572, 0.4301, 0.1304], ["Hf", 0.2878, 0.9785, 0.0466], ["Y", 0.427, 0.2348, 0.1987], ["O", 0.9517, 0.8661, 0.0354], ["O", 0.5756, 0.8756, 0.2722], ["O", 0.7321, 0.6492, 0.4047], ["O", 0.0317, 0.3865, 0.858], ["O", 0.8356, 0.9149, 0.2957], ["Y", 0.854, 0.5368, 0.5377], ["O", 0.0616, 0.108, 0.8319], ["Hf", 0.5293, 0.5178, 0.6646], ["O", 0.0493, 0.8066, 0.2367], ["Y", 0.6346, 0.8201, 0.4675], ["O", 0.4167, 0.874, 0.9544], ["O", 0.2153, 0.7572, 0.4587], ["O", 0.5407, 0.1573, 0.3733], ["O", 0.0032, 0.3192, 0.3284], ["O", 0.4461, 0.8929, 0.5066], ["Hf", 0.0936, 0.4686, 0.2537], ["Hf", 0.7346, 0.171, 0.0002], ["Y", 0.663, 0.7465, 0.7872], ["Hf", 0.1589, 0.4592, 0.7375], ["O", 0.5698, 0.5929, 0.1852], ["Hf", 0.9601, 0.9443, 0.8631], ["O", 0.5999, 0.1628, 0.1388], ["O", 0.8178, 0.3542, 0.5777], ["O", 0.2816, 0.8181, 0.1562], ["O", 0.642, 0.7472, 0.9849], ["Hf", 0.1121, 0.7398, 0.0744], ["O", 0.3376, 0.2462, 0.4696], ["Y", 0.8942, 0.0067, 0.4756], ["O", 0.3125, 0.1411, 0.971]]}, "structure_after_r2scan": {"lattice_angstrom": [[11.135, 0.114, 0.075], [0.114, 10.898, -0.23], [0.075, -0.23, 10.901]], "sites_fractional": [["O", 0.5672, 0.1736, 0.6217], ["Y", 0.1325, 0.2166, 0.4469], ["O", 0.1766, 0.8498, 0.925], ["O", 0.5564, 0.3959, 0.523], ["Hf", 0.3277, 0.7381, 0.8555], ["Y", 0.0727, 0.7349, 0.5787], ["O", 0.2044, 0.448, 0.4008], ["Y", 0.4249, 0.2419, 0.8412], ["O", 0.5975, 0.1451, 0.8807], ["O", 0.2525, 0.7975, 0.6918], ["Hf", 0.6668, 0.0354, 0.2665], ["O", 0.7574, 0.5673, 0.9203], ["O", 0.8131, 0.0482, 0.8528], ["O", 0.3321, 0.498, 0.6382], ["O", 0.4782, 0.6196, 0.4684], ["Hf", 0.8937, 0.7314, 0.3134], ["Hf", 0.9496, 0.0051, 0.1713], ["Hf", 0.6748, 0.0662, 0.7266], ["O", 0.4424, 0.3617, 0.038], ["Hf", 0.3641, 0.422, 0.4597], ["O", 0.7714, 0.0135, 0.103], ["O", 0.8135, 0.6616, 0.1713], ["Y", 0.1788, 0.0299, 0.6818], ["Hf", 0.8862, 0.4465, 0.9681], ["O", 0.2091, 0.603, 0.8914], ["O", 0.1258, 0.3204, 0.6324], ["O", 0.9786, 0.6241, 0.9883], ["O", 0.0429, 0.0425, 0.3325], ["O", 0.8003, 0.1679, 0.3403], ["Y", 0.9414, 0.2477, 0.7153], ["O", 0.2501, 0.0327, 0.4829], ["O", 0.6446, 0.8964, 0.6744], ["Hf", 0.2949, 0.4764, 0.0198], ["O", 0.4647, 0.6939, 0.7238], ["O", 0.919, 0.1809, 0.1043], ["O", 0.5346, 0.4201, 0.8123], ["O", 0.3374, 0.0449, 0.2074], ["O", 0.2163, 0.3464, 0.141], ["O", 0.7989, 0.1335, 0.619], ["Y", 0.2079, 0.9152, 0.314], ["Hf", 0.6907, 0.2432, 0.4942], ["Hf", 0.3676, 0.7514, 0.5536], ["Hf", 0.6001, 0.5286, 0.3429], ["O", 0.7424, 0.3634, 0.0881], ["O", 0.1142, 0.039, 0.0895], ["O", 0.4202, 0.6148, 0.9834], ["Y", 0.4925, 0.7731, 0.1192], ["O", 0.6871, 0.5971, 0.6522], ["Hf", 0.8216, 0.7313, 0.0094], ["Y", 0.1157, 0.2253, 0.9995], ["O", 0.9056, 0.8004, 0.4959], ["O", 0.6926, 0.01, 0.4586], ["O", 0.7357, 0.4026, 0.3589], ["O", 0.0269, 0.5649, 0.6545], ["O", 0.457, 0.415, 0.302], ["O", 0.8202, 0.2911, 0.8806], ["O", 0.028, 0.8969, 0.6915], ["Y", 0.5913, 0.4874, 0.0074], ["Hf", 0.8552, 0.3138, 0.2371], ["O", 0.8437, 0.797, 0.8307], ["O", 0.0323, 0.1147, 0.5774], ["O", 0.2574, 0.3653, 0.8737], ["Hf", 0.4239, 0.0951, 0.5157], ["O", 0.355, 0.1184, 0.6893], ["O", 0.1828, 0.5825, 0.1405], ["O", 0.9875, 0.5836, 0.3723], ["O", 0.97, 0.4194, 0.1287], ["Hf", 0.2835, 0.9797, 0.0402], ["Y", 0.4251, 0.2327, 0.2014], ["O", 0.9567, 0.8662, 0.0291], ["O", 0.5768, 0.8785, 0.2735], ["O", 0.7311, 0.6535, 0.4042], ["O", 0.0273, 0.3896, 0.8581], ["O", 0.8352, 0.9128, 0.2927], ["Y", 0.849, 0.5331, 0.5351], ["O", 0.0568, 0.1058, 0.8364], ["Hf", 0.5285, 0.5136, 0.6677], ["O", 0.0468, 0.8014, 0.2285], ["Y", 0.6394, 0.8291, 0.4695], ["O", 0.4148, 0.872, 0.946], ["O", 0.2267, 0.759, 0.4469], ["O", 0.5434, 0.1582, 0.3731], ["O", 0.0063, 0.3232, 0.335], ["O", 0.4508, 0.8989, 0.5115], ["Hf", 0.0995, 0.4681, 0.2586], ["Hf", 0.736, 0.1687, 0.0027], ["Y", 0.6596, 0.7465, 0.7918], ["Hf", 0.1552, 0.4608, 0.7416], ["O", 0.5678, 0.5972, 0.1855], ["Hf", 0.9592, 0.9382, 0.8543], ["O", 0.602, 0.1631, 0.1392], ["O", 0.8174, 0.3527, 0.5822], ["O", 0.278, 0.8127, 0.1419], ["O", 0.6437, 0.7699, 0.9919], ["Hf", 0.1113, 0.7328, 0.0577], ["O", 0.3347, 0.2457, 0.449], ["Y", 0.8972, 0.0062, 0.4777], ["O", 0.3041, 0.1395, 0.964]]}, "run_times": ["r²SCAN and HSE06 on the channel's crystal in our DFT code (8 atoms): 28 s on 16 vCPUs (AMD EPYC).", "melt, quench and vibrations of the glass with PET-MAD, 6 runs (98 atoms): 840 to 2,574 s each on 4 vCPUs (AMD EPYC, Intel Xeon).", "r²SCAN relaxation of the glass in our DFT code, 6 runs (98 atoms): 110 to 1,325 s each on 16 vCPUs (AMD EPYC, Intel Xeon).", "levels of the glass in our DFT code, once with HSE06 and twice with dielectric-dependent PBE0, 6 runs (98 atoms): 412 to 1,794 s each on 16 vCPUs (AMD EPYC, Intel Xeon).", "melt and quench of the insulator on the channel with PET-MAD, 10 runs (240 atoms): 470 to 1,555 s each on 16 vCPUs (AMD EPYC, Intel Xeon).", "r²SCAN relaxation of the stack in our DFT code, 10 runs (240 atoms): 395 to 1,378 s each on 16 vCPUs (AMD EPYC, Intel Xeon)."]}